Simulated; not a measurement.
{"formula": "Y3As2P", "space_group": "Fddd", "property": "Bader charges", "method": {"name": "r²SCAN, with Bader's analysis of the density", "program": "our DFT code", "known_error": "In our tests on over 100 crystals, our DFT code's and VASP's mean charges of an element differed by 0.01 e in the median, and by about 0.3 e at most, in perchlorates, where our DFT code's match a calculation with all the electrons."}, "notes": ["A Bader charge is not an oxidation state: in a salt it's usually smaller, and in an alloy it also counts how the atoms share the space.", "Our own script averages the atoms' charges, and gives any maximum of the density on a bond between two like atoms of a non-metal or metalloid to those atoms.", "Electrons between the atoms, as in an electride, count as an atom's unless the density has a maximum there."], "values": {"mean_charges_e": {"Y": 1.84, "As": -1.82, "P": -1.89}, "mean_basin_volumes_Å3": {"Y": 15.4, "As": 33.3, "P": 31.8}}, "structure": {"origin_choice": 2, "cell": {"a": 8.17, "b": 11.557, "c": 24.508}, "sites": [["Y", "16e", 0.3704, 0.125, 0.125], ["Y", "32h", 0.1228, 0.3728, 0.2093], ["As", "16g", 0.125, 0.125, 0.3753], ["As", "16g", 0.125, 0.125, 0.542], ["P", "16g", 0.125, 0.125, 0.0417]], "relaxed_in": "r²SCAN", "starting_structure": "a calculated one from the Alexandria database"}, "ground_state": {"method": "r²SCAN", "program": "our DFT code", "energy_above_hull_meV_per_atom": 3, "magnetic_order": "none"}, "run_times": {"this_property": ["Our DFT code, r²SCAN single point with Bader charges (24 atoms, 144 k-points): 46 s on 16 vCPUs (Intel Xeon)."]}}